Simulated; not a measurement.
{"material": "amorphous Ti₀.₇Ba₀.₃O₁.₇ on 4H-SiC", "family": "amorphous insulators on GaN and silicon carbide", "design": {"channel": "4H-SiC", "host": "Ti", "guest": "Ba", "share": 0.3, "nitrogen": 0}, "what": "one periodic stack of amorphous Ti₀.₇Ba₀.₃O₁.₇ and 4H-SiC(0001), with two interfaces", "formula": "Ba10Ti24C120H24O70Si120", "method": "Quenched from the melt with the learned potential PET-MAD, and partly relaxed in r²SCAN with the channel's inner planes held. The barriers use this stack's line-up, HSE06 edges for the channel, and dielectric-dependent PBE0 edges for the vibrating glass. The channel is two mirrored halves, whose backs are capped with hydrogen and face each other across a gap.", "check_against_measurements": {"summary": "Barriers for holes were compared with 18 photoemission values from three groups, mostly of simple oxides on GaN. A change of insulator within one group's values was 0.63 eV off, against 1.03 eV for predicting no change, but among the metal oxides alone it was hardly better than predicting no change. Barriers for electrons failed the same check (1.6 eV off, no better than no change), and oxynitrides, the interface's own dipole and the other properties are unchecked.", "properties": {"barrier for holes": {"bar": "missed, with an error in a change of 0.63 eV, where 0.5 was allowed and predicting no change gives 1.03", "least_change_taken_as_resolved": "0.65 eV"}}, "failed": {"barrier for electrons": "an error in a change of 1.63 eV, against a bar of 0.50 and 1.60 for predicting no change"}}, "known_limit": "Against 12 measured cases on GaN and SiC, ten of this method's conduction edges were within about 0.8 eV, as often high as low. MgO's was about 3 eV too low, and that of an oxide of Al and Ti 1.5 eV too high. So a change in the barrier for electrons between insulators was no better than predicting none.", "caveats": ["By our own rule, a cell is partly crystallised if its cations' strongest Bragg peak is over half a perfect crystal's. Glassy ones have 0.15 to 0.4 of it, and some lie between.", "The hybrid's gaps of these glasses can miss those of real films by about 2 eV either way. Silica's is 9.9 eV against a measured 8.9 (Afanas'ev and Stesmans, 2000), and MgO's barriers on GaN are 2.3 eV for holes and 0.1 for electrons, against a measured 1.2 and 2.8 (Supardan and colleagues, 2019)."], "quench_ps": 13.8, "partly_crystallised": false, "strongest_bragg_peak_of_the_cations": 0.289, "barriers_ev": {"electrons": 0.187, "holes": 2.069}, "r2scan_gap_at_one_k_point_ev": 1.566, "largest_force_left_ev_angstrom": 0.105, "structure_from_learned_potential": {"lattice_angstrom": [[9.228, 5.328, 0.0], [-9.228, 5.328, 0.0], [0.0, 0.0, 45.139]], "sites_fractional": [["Si", 0.9904, 0.5046, 0.6078], ["Si", 0.1636, 0.8341, 0.6103], ["Si", 0.9964, 0.0044, 0.6078], ["Si", 0.1629, 0.3325, 0.6069], ["Si", 0.3304, 0.6683, 0.61], ["Si", 0.3246, 0.1636, 0.6077], ["Si", 0.496, 0.5019, 0.5988], ["Si", 0.6685, 0.8447, 0.6083], ["Si", 0.4972, 0.0051, 0.6086], ["Si", 0.6643, 0.3349, 0.6069], ["Si", 0.8274, 0.6653, 0.6091], ["Si", 0.8299, 0.1729, 0.6047], ["C", 0.1639, 0.6674, 0.5945], ["C", 0.3304, 0.0016, 0.5939], ["C", 0.163, 0.1671, 0.5925], ["C", 0.329, 0.5012, 0.593], ["C", 0.4979, 0.8365, 0.5949], ["C", 0.4952, 0.3328, 0.5939], ["C", 0.6636, 0.6721, 0.5943], ["C", 0.8321, 0.0051, 0.5925], ["C", 0.6624, 0.1693, 0.5922], ["C", 0.8259, 0.5019, 0.5924], ["C", 0.9945, 0.8342, 0.5951], ["C", 0.9989, 0.3389, 0.5934], ["Si", 0.1663, 0.6673, 0.5525], ["Si", 0.3323, 0.9995, 0.5521], ["Si", 0.1655, 0.1657, 0.5513], ["Si", 0.3317, 0.5003, 0.5507], ["Si", 0.4993, 0.8344, 0.5524], ["Si", 0.499, 0.3321, 0.5508], ["Si", 0.6673, 0.6687, 0.5511], ["Si", 0.8332, 0.0008, 0.5511], ["Si", 0.6658, 0.1669, 0.551], ["Si", 0.8328, 0.5007, 0.5513], ["Si", 0.9995, 0.8332, 0.5526], ["Si", 0.9999, 0.3346, 0.5515], ["C", 0.1667, 0.5, 0.5375], ["C", 0.3333, 0.8333, 0.5375], ["C", 0.1667, 1.0, 0.5375], ["C", 0.3333, 0.3333, 0.5375], ["C", 0.5, 0.6667, 0.5375], ["C", 0.5, 0.1667, 0.5375], ["C", 0.6667, 0.5, 0.5375], ["C", 0.8333, 0.8333, 0.5375], ["C", 0.6667, 1.0, 0.5375], ["C", 0.8333, 0.3333, 0.5375], ["C", 0.0, 0.6667, 0.5375], ["C", 0.0, 0.1667, 0.5375], ["Si", 0.1667, 0.5, 0.4955], ["Si", 0.3333, 0.8333, 0.4955], ["Si", 0.1667, 1.0, 0.4955], ["Si", 0.3333, 0.3333, 0.4955], ["Si", 0.5, 0.6667, 0.4955], ["Si", 0.5, 0.1667, 0.4955], ["Si", 0.6667, 0.5, 0.4955], ["Si", 0.8333, 0.8333, 0.4955], ["Si", 0.6667, 1.0, 0.4955], ["Si", 0.8333, 0.3333, 0.4955], ["Si", 0.0, 0.6667, 0.4955], ["Si", 0.0, 0.1667, 0.4955], ["C", 0.1667, 0.6667, 0.4816], ["C", 0.3333, 0.0, 0.4816], ["C", 0.1667, 0.1667, 0.4816], ["C", 0.3333, 0.5, 0.4816], ["C", 0.5, 0.8333, 0.4816], ["C", 0.5, 0.3333, 0.4816], ["C", 0.6667, 0.6667, 0.4816], ["C", 0.8333, 0.0, 0.4816], ["C", 0.6667, 0.1667, 0.4816], ["C", 0.8333, 0.5, 0.4816], ["C", 0.0, 0.8333, 0.4816], ["C", 0.0, 0.3333, 0.4816], ["Si", 0.1667, 0.6667, 0.4398], ["Si", 0.3333, 0.0, 0.4398], ["Si", 0.1667, 0.1667, 0.4398], ["Si", 0.3333, 0.5, 0.4398], ["Si", 0.5, 0.8333, 0.4398], ["Si", 0.5, 0.3333, 0.4398], ["Si", 0.6667, 0.6667, 0.4398], ["Si", 0.8333, 0.0, 0.4398], ["Si", 0.6667, 0.1667, 0.4398], ["Si", 0.8333, 0.5, 0.4398], ["Si", 0.0, 0.8333, 0.4398], ["Si", 0.0, 0.3333, 0.4398], ["C", 1.0, 0.5, 0.4259], ["C", 0.1667, 0.8333, 0.4259], ["C", 0.0, 0.0, 0.4259], ["C", 0.1667, 0.3333, 0.4259], ["C", 0.3333, 0.6667, 0.4259], ["C", 0.3333, 0.1667, 0.4259], ["C", 0.5, 0.5, 0.4259], ["C", 0.6667, 0.8333, 0.4259], ["C", 0.5, 1.0, 0.4259], ["C", 0.6667, 0.3333, 0.4259], ["C", 0.8333, 0.6667, 0.4259], ["C", 0.8333, 0.1667, 0.4259], ["Si", 1.0, 0.5, 0.384], ["Si", 0.1667, 0.8333, 0.384], ["Si", 0.0, 0.0, 0.384], ["Si", 0.1667, 0.3333, 0.384], ["Si", 0.3333, 0.6667, 0.384], ["Si", 0.3333, 0.1667, 0.384], ["Si", 0.5, 0.5, 0.384], ["Si", 0.6667, 0.8333, 0.384], ["Si", 0.5, 1.0, 0.384], ["Si", 0.6667, 0.3333, 0.384], ["Si", 0.8333, 0.6667, 0.384], ["Si", 0.8333, 0.1667, 0.384], ["C", 0.1667, 0.6667, 0.37], ["C", 0.3333, 0.0, 0.37], ["C", 0.1667, 0.1667, 0.37], ["C", 0.3333, 0.5, 0.37], ["C", 0.5, 0.8333, 0.37], ["C", 0.5, 0.3333, 0.37], ["C", 0.6667, 0.6667, 0.37], ["C", 0.8333, 0.0, 0.37], ["C", 0.6667, 0.1667, 0.37], ["C", 0.8333, 0.5, 0.37], ["C", 0.0, 0.8333, 0.37], ["C", 0.0, 0.3333, 0.37], ["H", 0.1667, 0.6667, 0.3463], ["H", 0.3333, 0.0, 0.3463], ["H", 0.1667, 0.1667, 0.3463], ["H", 0.3333, 0.5, 0.3463], ["H", 0.5, 0.8333, 0.3463], ["H", 0.5, 0.3333, 0.3463], ["H", 0.6667, 0.6667, 0.3463], ["H", 0.8333, 0.0, 0.3463], ["H", 0.6667, 0.1667, 0.3463], ["H", 0.8333, 0.5, 0.3463], ["H", 0.0, 0.8333, 0.3463], ["H", 0.0, 0.3333, 0.3463], ["Si", 0.0012, 0.4986, 0.9998], ["Si", 0.1713, 0.8342, 0.0001], ["Si", 0.0013, 0.0036, 0.0008], ["Si", 0.1662, 0.3326, 0.0003], ["Si", 0.3316, 0.6654, 0.0002], ["Si", 0.3352, 0.1664, 0.0012], ["Si", 0.5021, 0.5014, 0.0012], ["Si", 0.6684, 0.8363, 0.0001], ["Si", 0.5011, 0.9982, 0.0002], ["Si", 0.6712, 0.3333, 1.0], ["Si", 0.8367, 0.6691, 0.9991], ["Si", 0.8348, 0.1667, 0.0007], ["C", 0.1658, 0.6655, 0.0142], ["C", 0.3362, 0.0005, 0.0143], ["C", 0.1692, 0.1684, 0.0143], ["C", 0.3331, 0.4995, 0.0138], ["C", 0.4992, 0.8311, 0.014], ["C", 0.5034, 0.334, 0.0136], ["C", 0.6698, 0.6692, 0.0134], ["C", 0.8343, 0.001, 0.0146], ["C", 0.6674, 0.1652, 0.014], ["C", 0.8358, 0.5019, 0.0135], ["C", 0.0034, 0.8359, 0.0129], ["C", 0.0004, 0.3327, 0.0145], ["Si", 0.1663, 0.6663, 0.0558], ["Si", 0.3339, 0.9999, 0.0559], ["Si", 0.1669, 0.1671, 0.056], ["Si", 0.333, 0.5, 0.0558], ["Si", 0.4997, 0.8329, 0.0558], ["Si", 0.5008, 0.3334, 0.0558], ["Si", 0.6675, 0.6674, 0.0556], ["Si", 0.8334, 0.0002, 0.0561], ["Si", 0.6667, 0.1663, 0.0558], ["Si", 0.8339, 0.5005, 0.0555], ["Si", 0.0005, 0.8336, 0.0554], ["Si", 0.0, 0.3333, 0.056], ["C", 0.1667, 0.5, 0.0696], ["C", 0.3333, 0.8333, 0.0696], ["C", 0.1667, 1.0, 0.0696], ["C", 0.3333, 0.3333, 0.0696], ["C", 0.5, 0.6667, 0.0696], ["C", 0.5, 0.1667, 0.0696], ["C", 0.6667, 0.5, 0.0696], ["C", 0.8333, 0.8333, 0.0696], ["C", 0.6667, 1.0, 0.0696], ["C", 0.8333, 0.3333, 0.0696], ["C", 0.0, 0.6667, 0.0696], ["C", 0.0, 0.1667, 0.0696], ["Si", 0.1667, 0.5, 0.1116], ["Si", 0.3333, 0.8333, 0.1116], ["Si", 0.1667, 1.0, 0.1116], ["Si", 0.3333, 0.3333, 0.1116], ["Si", 0.5, 0.6667, 0.1116], ["Si", 0.5, 0.1667, 0.1116], ["Si", 0.6667, 0.5, 0.1116], ["Si", 0.8333, 0.8333, 0.1116], ["Si", 0.6667, 1.0, 0.1116], ["Si", 0.8333, 0.3333, 0.1116], ["Si", 0.0, 0.6667, 0.1116], ["Si", 0.0, 0.1667, 0.1116], ["C", 0.1667, 0.6667, 0.1255], ["C", 0.3333, 0.0, 0.1255], ["C", 0.1667, 0.1667, 0.1255], ["C", 0.3333, 0.5, 0.1255], ["C", 0.5, 0.8333, 0.1255], ["C", 0.5, 0.3333, 0.1255], ["C", 0.6667, 0.6667, 0.1255], ["C", 0.8333, 0.0, 0.1255], ["C", 0.6667, 0.1667, 0.1255], ["C", 0.8333, 0.5, 0.1255], ["C", 0.0, 0.8333, 0.1255], ["C", 0.0, 0.3333, 0.1255], ["Si", 0.1667, 0.6667, 0.1674], ["Si", 0.3333, 0.0, 0.1674], ["Si", 0.1667, 0.1667, 0.1674], ["Si", 0.3333, 0.5, 0.1674], ["Si", 0.5, 0.8333, 0.1674], ["Si", 0.5, 0.3333, 0.1674], ["Si", 0.6667, 0.6667, 0.1674], ["Si", 0.8333, 0.0, 0.1674], ["Si", 0.6667, 0.1667, 0.1674], ["Si", 0.8333, 0.5, 0.1674], ["Si", 0.0, 0.8333, 0.1674], ["Si", 0.0, 0.3333, 0.1674], ["C", 1.0, 0.5, 0.1812], ["C", 0.1667, 0.8333, 0.1812], ["C", 0.0, 0.0, 0.1812], ["C", 0.1667, 0.3333, 0.1812], ["C", 0.3333, 0.6667, 0.1812], ["C", 0.3333, 0.1667, 0.1812], ["C", 0.5, 0.5, 0.1812], ["C", 0.6667, 0.8333, 0.1812], ["C", 0.5, 1.0, 0.1812], ["C", 0.6667, 0.3333, 0.1812], ["C", 0.8333, 0.6667, 0.1812], ["C", 0.8333, 0.1667, 0.1812], ["Si", 1.0, 0.5, 0.2231], ["Si", 0.1667, 0.8333, 0.2231], ["Si", 0.0, 0.0, 0.2231], ["Si", 0.1667, 0.3333, 0.2231], ["Si", 0.3333, 0.6667, 0.2231], ["Si", 0.3333, 0.1667, 0.2231], ["Si", 0.5, 0.5, 0.2231], ["Si", 0.6667, 0.8333, 0.2231], ["Si", 0.5, 1.0, 0.2231], ["Si", 0.6667, 0.3333, 0.2231], ["Si", 0.8333, 0.6667, 0.2231], ["Si", 0.8333, 0.1667, 0.2231], ["C", 0.1667, 0.6667, 0.2371], ["C", 0.3333, 0.0, 0.2371], ["C", 0.1667, 0.1667, 0.2371], ["C", 0.3333, 0.5, 0.2371], ["C", 0.5, 0.8333, 0.2371], ["C", 0.5, 0.3333, 0.2371], ["C", 0.6667, 0.6667, 0.2371], ["C", 0.8333, 0.0, 0.2371], ["C", 0.6667, 0.1667, 0.2371], ["C", 0.8333, 0.5, 0.2371], ["C", 0.0, 0.8333, 0.2371], ["C", 0.0, 0.3333, 0.2371], ["H", 0.1667, 0.6667, 0.2608], ["H", 0.3333, 0.0, 0.2608], ["H", 0.1667, 0.1667, 0.2608], ["H", 0.3333, 0.5, 0.2608], ["H", 0.5, 0.8333, 0.2608], ["H", 0.5, 0.3333, 0.2608], ["H", 0.6667, 0.6667, 0.2608], ["H", 0.8333, 0.0, 0.2608], ["H", 0.6667, 0.1667, 0.2608], ["H", 0.8333, 0.5, 0.2608], ["H", 0.0, 0.8333, 0.2608], ["H", 0.0, 0.3333, 0.2608], ["O", 0.5126, 0.6515, 0.7421], ["Ti", 0.2966, 0.9078, 0.7833], ["Ti", 0.8132, 0.3211, 0.9361], ["O", 0.6899, 0.3297, 0.9641], ["Ti", 0.8021, 0.3126, 0.82], ["O", 0.6993, 0.8719, 0.6442], ["O", 0.0943, 0.8219, 0.7778], ["O", 0.7495, 0.655, 0.7823], ["O", 0.2155, 0.1632, 0.7498], ["Ti", 0.8271, 0.642, 0.9227], ["O", 0.1183, 0.3846, 0.7449], ["O", 0.0036, 0.4835, 0.9634], ["O", 0.6541, 0.3267, 0.643], ["O", 0.3468, 0.1156, 0.7985], ["Ti", 0.0714, 0.1683, 0.7265], ["Ti", 0.866, 0.1056, 0.8725], ["O", 0.1483, 0.2278, 0.8024], ["Ti", 0.1045, 0.3629, 0.7886], ["O", 0.8642, 0.2667, 0.8552], ["O", 0.4985, 0.1806, 0.6998], ["O", 0.1703, 0.329, 0.6426], ["Ba", 0.0035, 0.5583, 0.8673], ["O", 0.9546, 0.7572, 0.8975], ["Ti", 0.4768, 0.3394, 0.7113], ["O", 0.3006, 0.6648, 0.7121], ["O", 0.8207, 0.1793, 0.6414], ["O", 0.6726, 0.8577, 0.9643], ["O", 0.5395, 0.7073, 0.8017], ["O", 0.1685, 0.8371, 0.645], ["Ba", 0.6618, 0.6607, 0.8489], ["O", 0.3212, 0.9793, 0.9124], ["Ti", 0.6581, 0.9826, 0.9372], ["O", 0.6881, 0.0393, 0.6906], ["O", 0.7853, 0.331, 0.6913], ["O", 0.4064, 0.1731, 0.8584], ["O", 0.1573, 0.1432, 0.9146], ["Ba", 0.1344, 0.9557, 0.8625], ["O", 0.3141, 0.493, 0.9145], ["O", 0.7038, 0.3936, 0.8412], ["O", 0.912, 0.4979, 0.8003], ["O", 0.3151, 0.6596, 0.9637], ["Ti", 0.3231, 0.2616, 0.7801], ["Ba", 0.6972, 0.1581, 0.7438], ["O", 0.5006, 0.858, 0.917], ["Ti", 0.4792, 0.4984, 0.9262], ["O", 0.338, 0.6515, 0.645], ["Ti", 0.0148, 0.1562, 0.937], ["Ti", 0.1654, 0.5008, 0.9361], ["O", 0.6918, 0.1588, 0.9159], ["O", 0.9367, 0.7441, 0.8309], ["O", 0.9115, 0.0664, 0.7456], ["O", 0.906, 0.247, 0.7933], ["Ti", 0.324, 0.1465, 0.9257], ["O", 0.6238, 0.1738, 0.8085], ["Ti", 0.5472, 0.5756, 0.7743], ["Ba", 0.8872, 0.9833, 0.7985], ["O", 0.155, 0.3301, 0.9636], ["Ti", 0.3041, 0.5886, 0.7462], ["O", 0.7995, 0.6437, 0.6445], ["Ba", 0.2653, 0.3607, 0.8585], ["Ba", 0.5273, 0.6825, 0.6831], ["O", 0.4714, 0.3984, 0.8148], ["Ti", 0.8292, 0.0529, 0.6663], ["Ti", 0.1762, 0.1806, 0.6674], ["O", 0.8307, 0.4743, 0.9136], ["O", 0.0021, 0.0276, 0.9649], ["O", 0.3148, 0.3374, 0.6954], ["O", 0.5121, 0.0288, 0.6443], ["O", 0.023, 0.1148, 0.8583], ["O", 0.1659, 0.491, 0.8204], ["O", 0.4126, 0.9722, 0.754], ["O", 0.8437, 0.6756, 0.963], ["Ti", 0.925, 0.6723, 0.7943], ["O", 0.4974, 0.3776, 0.7535], ["O", 0.8352, 0.1667, 0.9638], ["Ti", 0.354, 0.6722, 0.8155], ["O", 0.5012, 0.9852, 0.9637], ["O", 0.996, 0.0326, 0.6439], ["O", 0.8484, 0.0366, 0.9142], ["O", 0.3334, 0.1616, 0.9649], ["O", 0.956, 0.5013, 0.6428], ["Ti", 0.63, 0.1828, 0.6716], ["O", 0.3315, 0.4649, 0.7787], ["O", 0.1954, 0.8373, 0.9643], ["O", 0.4546, 0.3273, 0.913], ["O", 0.2747, 0.6914, 0.7738], ["O", 0.3999, 0.6599, 0.8526], ["O", 0.7327, 0.9537, 0.8535], ["O", 0.9567, 0.6266, 0.6963], ["O", 0.5019, 0.5036, 0.9653], ["O", 0.1222, 0.0573, 0.699], ["Ba", 0.501, 0.9707, 0.8656], ["O", 0.0088, 0.3358, 0.9178], ["Ti", 0.8197, 0.5199, 0.6732], ["Ti", 0.5137, 0.2589, 0.827], ["Ti", 0.3201, 0.8305, 0.9365], ["O", 0.1884, 0.6629, 0.9157], ["O", 0.3088, 0.1648, 0.6439], ["O", 0.3363, 0.8418, 0.8205], ["Ba", 0.097, 0.4663, 0.682], ["Ba", 0.227, 0.8786, 0.6974], ["O", 0.6292, 0.4862, 0.695], ["O", 0.6518, 0.6244, 0.9087], ["O", 0.9927, 0.1873, 0.689]]}, "structure_after_r2scan": {"lattice_angstrom": [[9.228, 5.328, 0.0], [-9.228, 5.328, 0.0], [0.0, 0.0, 45.139]], "sites_fractional": [["Si", 0.994, 0.5027, 0.6077], ["Si", 0.1649, 0.8328, 0.6092], ["Si", 0.999, 0.0017, 0.607], ["Si", 0.1659, 0.3305, 0.6068], ["Si", 0.3316, 0.6671, 0.6098], ["Si", 0.3287, 0.1626, 0.6062], ["Si", 0.4977, 0.5001, 0.5988], ["Si", 0.6709, 0.8426, 0.6081], ["Si", 0.4993, 0.0025, 0.6083], ["Si", 0.6673, 0.3325, 0.6068], ["Si", 0.8285, 0.6618, 0.6092], ["Si", 0.8328, 0.1703, 0.6051], ["C", 0.1654, 0.6662, 0.5942], ["C", 0.3328, 0.9996, 0.5933], ["C", 0.1653, 0.1655, 0.5921], ["C", 0.3308, 0.4999, 0.593], ["C", 0.4998, 0.8347, 0.5949], ["C", 0.4987, 0.3323, 0.5935], ["C", 0.6655, 0.6702, 0.5943], ["C", 0.8342, 0.0036, 0.5925], ["C", 0.6653, 0.1671, 0.5924], ["C", 0.8288, 0.5, 0.5925], ["C", 0.9951, 0.8315, 0.5948], ["C", 0.0011, 0.3368, 0.5937], ["Si", 0.1666, 0.6669, 0.5524], ["Si", 0.3327, 0.999, 0.5518], ["Si", 0.1657, 0.1655, 0.5511], ["Si", 0.3321, 0.5001, 0.5507], ["Si", 0.4996, 0.834, 0.5524], ["Si", 0.4998, 0.3323, 0.5506], ["Si", 0.6672, 0.6682, 0.551], ["Si", 0.8333, 0.0007, 0.5511], ["Si", 0.6665, 0.1666, 0.5512], ["Si", 0.8333, 0.5004, 0.5514], ["Si", 0.9992, 0.8324, 0.5524], ["Si", 0.0002, 0.3341, 0.5517], ["C", 0.1667, 0.5, 0.5375], ["C", 0.3333, 0.8333, 0.5375], ["C", 0.1667, 1.0, 0.5375], ["C", 0.3333, 0.3333, 0.5375], ["C", 0.5, 0.6667, 0.5375], ["C", 0.5, 0.1667, 0.5375], ["C", 0.6667, 0.5, 0.5375], ["C", 0.8333, 0.8333, 0.5375], ["C", 0.6667, 1.0, 0.5375], ["C", 0.8333, 0.3333, 0.5375], ["C", 0.0, 0.6667, 0.5375], ["C", 0.0, 0.1667, 0.5375], ["Si", 0.1667, 0.5, 0.4955], ["Si", 0.3333, 0.8333, 0.4955], ["Si", 0.1667, 1.0, 0.4955], ["Si", 0.3333, 0.3333, 0.4955], ["Si", 0.5, 0.6667, 0.4955], ["Si", 0.5, 0.1667, 0.4955], ["Si", 0.6667, 0.5, 0.4955], ["Si", 0.8333, 0.8333, 0.4955], ["Si", 0.6667, 1.0, 0.4955], ["Si", 0.8333, 0.3333, 0.4955], ["Si", 0.0, 0.6667, 0.4955], ["Si", 0.0, 0.1667, 0.4955], ["C", 0.1667, 0.6667, 0.4816], ["C", 0.3333, 0.0, 0.4816], ["C", 0.1667, 0.1667, 0.4816], ["C", 0.3333, 0.5, 0.4816], ["C", 0.5, 0.8333, 0.4816], ["C", 0.5, 0.3333, 0.4816], ["C", 0.6667, 0.6667, 0.4816], ["C", 0.8333, 0.0, 0.4816], ["C", 0.6667, 0.1667, 0.4816], ["C", 0.8333, 0.5, 0.4816], ["C", 0.0, 0.8333, 0.4816], ["C", 0.0, 0.3333, 0.4816], ["Si", 0.1667, 0.6667, 0.4398], ["Si", 0.3333, 0.0, 0.4398], ["Si", 0.1667, 0.1667, 0.4398], ["Si", 0.3333, 0.5, 0.4398], ["Si", 0.5, 0.8333, 0.4398], ["Si", 0.5, 0.3333, 0.4398], ["Si", 0.6667, 0.6667, 0.4398], ["Si", 0.8333, 0.0, 0.4398], ["Si", 0.6667, 0.1667, 0.4398], ["Si", 0.8333, 0.5, 0.4398], ["Si", 0.0, 0.8333, 0.4398], ["Si", 0.0, 0.3333, 0.4398], ["C", 1.0, 0.5, 0.4259], ["C", 0.1667, 0.8333, 0.4259], ["C", 0.0, 0.0, 0.4259], ["C", 0.1667, 0.3333, 0.4259], ["C", 0.3333, 0.6667, 0.4259], ["C", 0.3333, 0.1667, 0.4259], ["C", 0.5, 0.5, 0.4259], ["C", 0.6667, 0.8333, 0.4259], ["C", 0.5, 1.0, 0.4259], ["C", 0.6667, 0.3333, 0.4259], ["C", 0.8333, 0.6667, 0.4259], ["C", 0.8333, 0.1667, 0.4259], ["Si", 1.0, 0.5, 0.384], ["Si", 0.1667, 0.8333, 0.384], ["Si", 0.0, 0.0, 0.384], ["Si", 0.1667, 0.3333, 0.384], ["Si", 0.3333, 0.6667, 0.384], ["Si", 0.3333, 0.1667, 0.384], ["Si", 0.5, 0.5, 0.384], ["Si", 0.6667, 0.8333, 0.384], ["Si", 0.5, 1.0, 0.384], ["Si", 0.6667, 0.3333, 0.384], ["Si", 0.8333, 0.6667, 0.384], ["Si", 0.8333, 0.1667, 0.384], ["C", 0.1667, 0.6667, 0.37], ["C", 0.3333, 0.0, 0.37], ["C", 0.1667, 0.1667, 0.37], ["C", 0.3333, 0.5, 0.37], ["C", 0.5, 0.8333, 0.37], ["C", 0.5, 0.3333, 0.37], ["C", 0.6667, 0.6667, 0.37], ["C", 0.8333, 0.0, 0.37], ["C", 0.6667, 0.1667, 0.37], ["C", 0.8333, 0.5, 0.37], ["C", 0.0, 0.8333, 0.37], ["C", 0.0, 0.3333, 0.37], ["H", 0.1667, 0.6667, 0.3463], ["H", 0.3333, 0.0, 0.3463], ["H", 0.1667, 0.1667, 0.3463], ["H", 0.3333, 0.5, 0.3463], ["H", 0.5, 0.8333, 0.3463], ["H", 0.5, 0.3333, 0.3463], ["H", 0.6667, 0.6667, 0.3463], ["H", 0.8333, 0.0, 0.3463], ["H", 0.6667, 0.1667, 0.3463], ["H", 0.8333, 0.5, 0.3463], ["H", 0.0, 0.8333, 0.3463], ["H", 0.0, 0.3333, 0.3463], ["Si", 0.001, 0.4974, 0.9999], ["Si", 0.1704, 0.8324, 1.0], ["Si", 0.0009, 0.0018, 0.0006], ["Si", 0.1659, 0.3311, 0.0003], ["Si", 0.3316, 0.6643, 0.0003], ["Si", 0.3347, 0.1653, 0.001], ["Si", 0.5014, 0.4991, 0.0005], ["Si", 0.6682, 0.8348, 0.9999], ["Si", 0.5004, 0.9966, 0.0003], ["Si", 0.6705, 0.3319, 0.0001], ["Si", 0.8364, 0.6672, 0.9985], ["Si", 0.835, 0.165, 0.0009], ["C", 0.166, 0.6646, 0.0142], ["C", 0.3356, 0.9994, 0.0141], ["C", 0.1687, 0.1668, 0.0142], ["C", 0.3335, 0.4984, 0.0135], ["C", 0.4993, 0.8302, 0.014], ["C", 0.5027, 0.3326, 0.0135], ["C", 0.6691, 0.6672, 0.0129], ["C", 0.8342, 0.9991, 0.0146], ["C", 0.6671, 0.1638, 0.0139], ["C", 0.8355, 0.5007, 0.0134], ["C", 0.0027, 0.8342, 0.0127], ["C", 0.0004, 0.3316, 0.0145], ["Si", 0.1662, 0.6661, 0.0558], ["Si", 0.3338, 0.9997, 0.0558], ["Si", 0.1668, 0.1668, 0.0559], ["Si", 0.3331, 0.4997, 0.0556], ["Si", 0.4997, 0.8326, 0.0557], ["Si", 0.5007, 0.3332, 0.0557], ["Si", 0.6673, 0.667, 0.0553], ["Si", 0.8333, 0.9998, 0.056], ["Si", 0.6666, 0.1659, 0.0558], ["Si", 0.8339, 0.5004, 0.0554], ["Si", 0.0004, 0.8333, 0.0552], ["Si", 0.9999, 0.333, 0.0559], ["C", 0.1667, 0.5, 0.0696], ["C", 0.3333, 0.8333, 0.0696], ["C", 0.1667, 1.0, 0.0696], ["C", 0.3333, 0.3333, 0.0696], ["C", 0.5, 0.6667, 0.0696], ["C", 0.5, 0.1667, 0.0696], ["C", 0.6667, 0.5, 0.0696], ["C", 0.8333, 0.8333, 0.0696], ["C", 0.6667, 1.0, 0.0696], ["C", 0.8333, 0.3333, 0.0696], ["C", 0.0, 0.6667, 0.0696], ["C", 0.0, 0.1667, 0.0696], ["Si", 0.1667, 0.5, 0.1116], ["Si", 0.3333, 0.8333, 0.1116], ["Si", 0.1667, 1.0, 0.1116], ["Si", 0.3333, 0.3333, 0.1116], ["Si", 0.5, 0.6667, 0.1116], ["Si", 0.5, 0.1667, 0.1116], ["Si", 0.6667, 0.5, 0.1116], ["Si", 0.8333, 0.8333, 0.1116], ["Si", 0.6667, 1.0, 0.1116], ["Si", 0.8333, 0.3333, 0.1116], ["Si", 0.0, 0.6667, 0.1116], ["Si", 0.0, 0.1667, 0.1116], ["C", 0.1667, 0.6667, 0.1255], ["C", 0.3333, 0.0, 0.1255], ["C", 0.1667, 0.1667, 0.1255], ["C", 0.3333, 0.5, 0.1255], ["C", 0.5, 0.8333, 0.1255], ["C", 0.5, 0.3333, 0.1255], ["C", 0.6667, 0.6667, 0.1255], ["C", 0.8333, 0.0, 0.1255], ["C", 0.6667, 0.1667, 0.1255], ["C", 0.8333, 0.5, 0.1255], ["C", 0.0, 0.8333, 0.1255], ["C", 0.0, 0.3333, 0.1255], ["Si", 0.1667, 0.6667, 0.1674], ["Si", 0.3333, 0.0, 0.1674], ["Si", 0.1667, 0.1667, 0.1674], ["Si", 0.3333, 0.5, 0.1674], ["Si", 0.5, 0.8333, 0.1674], ["Si", 0.5, 0.3333, 0.1674], ["Si", 0.6667, 0.6667, 0.1674], ["Si", 0.8333, 0.0, 0.1674], ["Si", 0.6667, 0.1667, 0.1674], ["Si", 0.8333, 0.5, 0.1674], ["Si", 0.0, 0.8333, 0.1674], ["Si", 0.0, 0.3333, 0.1674], ["C", 1.0, 0.5, 0.1812], ["C", 0.1667, 0.8333, 0.1812], ["C", 0.0, 0.0, 0.1812], ["C", 0.1667, 0.3333, 0.1812], ["C", 0.3333, 0.6667, 0.1812], ["C", 0.3333, 0.1667, 0.1812], ["C", 0.5, 0.5, 0.1812], ["C", 0.6667, 0.8333, 0.1812], ["C", 0.5, 1.0, 0.1812], ["C", 0.6667, 0.3333, 0.1812], ["C", 0.8333, 0.6667, 0.1812], ["C", 0.8333, 0.1667, 0.1812], ["Si", 1.0, 0.5, 0.2231], ["Si", 0.1667, 0.8333, 0.2231], ["Si", 0.0, 0.0, 0.2231], ["Si", 0.1667, 0.3333, 0.2231], ["Si", 0.3333, 0.6667, 0.2231], ["Si", 0.3333, 0.1667, 0.2231], ["Si", 0.5, 0.5, 0.2231], ["Si", 0.6667, 0.8333, 0.2231], ["Si", 0.5, 1.0, 0.2231], ["Si", 0.6667, 0.3333, 0.2231], ["Si", 0.8333, 0.6667, 0.2231], ["Si", 0.8333, 0.1667, 0.2231], ["C", 0.1667, 0.6667, 0.2371], ["C", 0.3333, 0.0, 0.2371], ["C", 0.1667, 0.1667, 0.2371], ["C", 0.3333, 0.5, 0.2371], ["C", 0.5, 0.8333, 0.2371], ["C", 0.5, 0.3333, 0.2371], ["C", 0.6667, 0.6667, 0.2371], ["C", 0.8333, 0.0, 0.2371], ["C", 0.6667, 0.1667, 0.2371], ["C", 0.8333, 0.5, 0.2371], ["C", 0.0, 0.8333, 0.2371], ["C", 0.0, 0.3333, 0.2371], ["H", 0.1667, 0.6667, 0.2608], ["H", 0.3333, 0.0, 0.2608], ["H", 0.1667, 0.1667, 0.2608], ["H", 0.3333, 0.5, 0.2608], ["H", 0.5, 0.8333, 0.2608], ["H", 0.5, 0.3333, 0.2608], ["H", 0.6667, 0.6667, 0.2608], ["H", 0.8333, 0.0, 0.2608], ["H", 0.6667, 0.1667, 0.2608], ["H", 0.8333, 0.5, 0.2608], ["H", 0.0, 0.8333, 0.2608], ["H", 0.0, 0.3333, 0.2608], ["O", 0.5324, 0.611, 0.7378], ["Ti", 0.3156, 0.8418, 0.78], ["Ti", 0.8117, 0.3162, 0.9374], ["O", 0.6862, 0.3266, 0.9643], ["Ti", 0.8248, 0.2685, 0.8183], ["O", 0.7033, 0.8648, 0.6441], ["O", 0.1177, 0.7777, 0.7764], ["O", 0.7826, 0.6298, 0.7803], ["O", 0.2822, 0.175, 0.7437], ["Ti", 0.8257, 0.6335, 0.9221], ["O", 0.1481, 0.3552, 0.7443], ["O", 0.0035, 0.4822, 0.9635], ["O", 0.6604, 0.3204, 0.643], ["O", 0.3832, 0.093, 0.7957], ["Ti", 0.1063, 0.1482, 0.725], ["Ti", 0.8902, 0.0556, 0.8701], ["O", 0.1769, 0.1928, 0.7987], ["Ti", 0.1235, 0.3241, 0.7872], ["O", 0.8889, 0.2163, 0.8535], ["O", 0.507, 0.1633, 0.7001], ["O", 0.1759, 0.3235, 0.6426], ["Ba", 0.9953, 0.5056, 0.8698], ["O", 0.9459, 0.7406, 0.8949], ["Ti", 0.4774, 0.3139, 0.7128], ["O", 0.3175, 0.6307, 0.7104], ["O", 0.8263, 0.1711, 0.6422], ["O", 0.6718, 0.8551, 0.964], ["O", 0.5798, 0.6889, 0.7986], ["O", 0.1669, 0.8367, 0.644], ["Ba", 0.6884, 0.6183, 0.8478], ["O", 0.3128, 0.9711, 0.9128], ["Ti", 0.6533, 0.9803, 0.9377], ["O", 0.6982, 0.0347, 0.6908], ["O", 0.7962, 0.3238, 0.6907], ["O", 0.4306, 0.1233, 0.8564], ["O", 0.1507, 0.1426, 0.9141], ["Ba", 0.1596, 0.9071, 0.8606], ["O", 0.313, 0.4849, 0.9141], ["O", 0.7325, 0.3514, 0.8403], ["O", 0.9185, 0.4433, 0.7943], ["O", 0.3151, 0.6576, 0.9637], ["Ti", 0.3589, 0.2372, 0.7802], ["Ba", 0.694, 0.1474, 0.7441], ["O", 0.4991, 0.853, 0.9169], ["Ti", 0.4753, 0.4845, 0.9252], ["O", 0.3362, 0.6501, 0.6449], ["Ti", 0.0105, 0.1529, 0.9375], ["Ti", 0.1673, 0.497, 0.9369], ["O", 0.6889, 0.1554, 0.9177], ["O", 0.9624, 0.6861, 0.8298], ["O", 0.9591, 0.0313, 0.7454], ["O", 0.928, 0.203, 0.7917], ["Ti", 0.313, 0.1359, 0.9259], ["O", 0.6477, 0.1318, 0.8069], ["Ti", 0.5797, 0.5522, 0.7712], ["Ba", 0.9034, 0.9395, 0.7968], ["O", 0.1545, 0.3277, 0.9636], ["Ti", 0.3269, 0.5498, 0.7429], ["O", 0.7963, 0.634, 0.6446], ["Ba", 0.2768, 0.3197, 0.858], ["Ba", 0.5323, 0.6387, 0.6776], ["O", 0.4942, 0.3604, 0.8159], ["Ti", 0.837, 0.0417, 0.6667], ["Ti", 0.1867, 0.1709, 0.6658], ["O", 0.825, 0.4639, 0.9132], ["O", 0.0008, 0.0235, 0.9646], ["O", 0.3255, 0.327, 0.694], ["O", 0.5145, 0.0225, 0.6442], ["O", 0.0445, 0.0596, 0.8545], ["O", 0.1819, 0.4506, 0.8186], ["O", 0.4301, 0.9329, 0.7511], ["O", 0.8438, 0.6718, 0.9624], ["Ti", 0.9469, 0.6262, 0.7923], ["O", 0.5396, 0.3616, 0.755], ["O", 0.8368, 0.1637, 0.9639], ["Ti", 0.3844, 0.6231, 0.8122], ["O", 0.4988, 0.9816, 0.9636], ["O", 0.0016, 0.0273, 0.6432], ["O", 0.8497, 0.0309, 0.9128], ["O", 0.332, 0.1612, 0.9647], ["O", 0.9631, 0.4973, 0.6429], ["Ti", 0.6417, 0.1749, 0.6709], ["O", 0.3683, 0.4517, 0.7804], ["O", 0.1917, 0.8329, 0.9641], ["O", 0.4425, 0.3105, 0.9097], ["O", 0.2972, 0.6541, 0.7709], ["O", 0.4293, 0.6035, 0.8488], ["O", 0.752, 0.9047, 0.8518], ["O", 0.964, 0.6187, 0.6958], ["O", 0.4991, 0.4948, 0.9643], ["O", 0.1494, 0.0431, 0.6961], ["Ba", 0.5272, 0.9287, 0.8624], ["O", 0.008, 0.3363, 0.9186], ["Ti", 0.825, 0.5108, 0.673], ["Ti", 0.5368, 0.2181, 0.8259], ["Ti", 0.3179, 0.8257, 0.9369], ["O", 0.1907, 0.6584, 0.9151], ["O", 0.3215, 0.1643, 0.6424], ["O", 0.369, 0.7965, 0.8177], ["Ba", 0.0923, 0.4446, 0.6825], ["Ba", 0.2567, 0.8627, 0.6932], ["O", 0.6304, 0.4587, 0.6953], ["O", 0.6485, 0.6071, 0.9075], ["O", 0.0045, 0.1665, 0.6903]]}, "definitions": "The barrier for holes is the channel's valence edge less the insulator's, and that for electrons is the insulator's conduction edge less the channel's. By our own rule, the glass's valence edge passes over one filled level for every 20 anions, which in oxides usually puts it 0.2 to 0.7 eV under the highest, and with nitrogen can put it further. Its conduction edge passes over up to as many empty levels that are spread over fewer than ten atoms.", "run_times": ["r²SCAN and HSE06 on the channel's crystal (8 atoms): 8 s on 16 vCPUs (Intel Xeon).", "melt, quench and vibrations of the glass with PET-MAD, 6 runs (100 atoms): 985 to 2,118 s each on 4 vCPUs (AMD EPYC, Intel Xeon).", "r²SCAN relaxation of the glass in the DFT code, 6 runs (100 atoms): 268 to 1,033 s each on 16 vCPUs (Intel Xeon).", "levels of the glass in the DFT code, once with HSE06 and twice with dielectric-dependent PBE0, 6 runs (100 atoms): 433 to 923 s each on 16 vCPUs (Intel Xeon).", "melt and quench of the insulator on the channel with PET-MAD, 10 runs (272 atoms): 665 to 1,252 s each on 16 vCPUs (AMD EPYC, Intel Xeon).", "r²SCAN relaxation of the stack in the DFT code, 10 runs (368 atoms): 292 to 510 s each on 16 vCPUs (Intel Xeon)."]}